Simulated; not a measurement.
{"formula": "SrAl2O4", "space_group": "P6_3", "property": "point defect", "of": {"defect": "interstitial Al"}, "method": {"name": "r²SCAN supercell at one k-point, searched from several starting structures in PBEsol, corrected for its size, and set against HSE06's band edges", "program": "VASP 6.6.1, with our DFT code for the band edges and the permittivity, and pydefect 0.10.1 for the correction"}, "notes": ["Charges from +3 to +1 were calculated, in a supercell of 126 atoms whose images lie 12.2 Å apart. There, at one mean-value k-point, away from Γ, VASP relaxed eight defect structures with PBEsol, and then, with r²SCAN, the best at each charge that the defect held. A relaxation stops, often at its first step in the second functional, once it is predicted to gain under 4 meV more in the first or 8 meV in the second, and that gain is counted. One that runs out of steps may have up to 50 meV left. The size correction (after Kumagai and Oba) uses a static permittivity of 10.0 to 10.1 by axis.", "Only its likeliest places were calculated, so a lower one may have been missed. Only the nearest neighbours are listed, so longer bonds may be left out.", "The remaining notes are on the crystal's structure and ground state.", "A real form can lie above another if it is made at high pressure or temperature. DFT can also misrank two forms, as r²SCAN puts rutile above anatase, and hcp Co above bcc.", "The gap in r²SCAN is typically 20 to 30% too narrow, by our tests."], "caution": "Some of these results are doubtful; see the notes after them.", "structure": {"cell": {"a": 8.905, "c": 8.401}, "sites": [["Sr", "2a", 0, 0, 0], ["Sr", "2b", "1/3", "2/3", 0.0163], ["Sr", "2b", "1/3", "2/3", 0.478], ["Al", "6c", 0.016, 0.3391, 0.3122], ["Al", "6c", 0.0201, 0.3364, 0.7045], ["O", "6c", 0.0935, 0.5514, 0.2397], ["O", "6c", 0.0948, 0.3677, 0.5079], ["O", "6c", 0.1113, 0.231, 0.2202], ["O", "6c", 0.2081, 0.418, 0.8214]], "relaxed_in": "r²SCAN", "starting_structure": "a calculated one from the Materials Project"}, "values": {"stable_charges": null, "transition_levels": null, "formation_energy_with_fermi_level_at_valence_band_top_eV": null, "formation_energy_with_fermi_level_in_mid_gap_eV": null}, "ground_state": {"method": "r²SCAN", "program": "our DFT code", "energy_above_hull_meV_per_atom": 7, "magnetic_order": "none"}, "notes_on_the_results": {"notes": ["The band edges are HSE06's, by our DFT code, 5.8 eV apart. Aligned by the mean electrostatic potential, HSE06's valence-band top lies 0.81 eV below r²SCAN's, and its conduction-band bottom 0.21 eV above r²SCAN's, whose gap is 4.80 eV with the supercell's settings. Unless it is said below, a deep level stays put while those edges move, so its depth changes by that edge's shift.", "The defect's levels aren't settled, since at a charge of +3 and +2 the whole cell rearranged. Started from the same rearrangement, the perfect supercell gains nothing that matters in PBEsol, so the rearrangement is the defect's own, and reaches too far for this cell.", "The study goes on without counting those runs of the defect, so none of the numbers below is settled. That leaves no calculated state at a charge of +2, though one there may be stable. It may lie far lower, so any formation energy below may be far too high, and any charge beyond those that were calculated is a guess. As the Fermi level rises through the gap, the defect's charge goes from +3 to +1, then 0. (+3/+1) isn't settled: at a charge of +2, a state that holds its electron may be missing. Whatever that state's energy, the charges +3 and +1 cross 4.00 eV above the valence-band top and 1.83 eV below the conduction-band bottom. The charge of +1 may not be stable at all, since the state at a charge of +2 may lie lower. (+1/0) is shallow: no deeper state of its electron was found, and a hydrogen-like model with a calculated band mass of 0.43 free-electron masses binds it by roughly 0.058 eV.", "At a charge of +3, it has 4 O at 1.77 to 1.81 Å, and 2 O atoms have moved 1.0 to 1.1 Å off their sites. At a charge of +1, it has 3 O at 1.85 to 1.93 Å, and 6 O atoms have moved 0.6 to 0.7 Å off their sites.", "Formation energy, not settled: −0.57 eV with the Fermi level in mid-gap (−9.32 eV at the valence-band top and 4.46 eV at the conduction-band bottom), under the conditions of growth that favour the defect most, with a chemical potential, counted from the element at 0 K, of −0.13 eV for Al, in equilibrium with solid Sr₃Al₄O₉ (structure by analogy), solid Sr₂Al₆O₁₁ from the Materials Project and solid SrAl₄ from the Materials Project. Under the conditions that favour it least, it costs 6.66 eV more. Where the energy is below zero, the defect would form until it had moved the Fermi level.", "At a charge of +3, +2 and +1 at least one starting structure didn't settle, or rearranged the whole cell, and is left out. No run was made at a charge of 0, so a deeper state there isn't ruled out. No run was made at a negative charge, since the search stops where PBEsol shows no level of the defect's own for more electrons, so such a state isn't ruled out. Not every starting structure settled in the search for a distortion that traps an electron at a charge of +3, so a lower state at a charge of +2 may have been missed.", "These further numbers aren't settled. States at a charge of +3 and +2 aren't counted, since the whole cell rearranged. If they are counted, then by r²SCAN's own states, at +3, +2 and +1, (+3/+1) lies 1.55 eV below the conduction-band bottom, the metastable (+3/+2) lies 1.50 eV below the conduction-band bottom and the uncounted state at a charge of +2 misses being stable by 0.05 eV. The formation energy in mid-gap is then −1.13 eV, under the conditions of growth that favour the defect most.", "The remaining notes are on the crystal's structure and ground state.", "The crystal lies 7 meV per atom above another structure of this formula, a measured one (COD 2002284) in space group P2_1."], "on_the_method": {"known_error": "This sort of defect wasn't checked systematically, but donors' levels deeper than 0.1 eV were 0.4 eV from measured ones on average, and anion vacancies' 0.6 eV; formation energies were 0.5 eV off for Schottky and Frenkel pairs, nearly all in halides, and a like calculation of neutral oxygen vacancies was 0.8 eV off."}}, "run_times": {"this_property": ["Our DFT code, r²SCAN single point (42 atoms, 3×3×3 k-mesh): 24 s on 4 vCPUs (AMD EPYC).", "Our DFT code, HSE06 single point (42 atoms, 3×3×3 k-mesh): 2.6 min on 16 vCPUs (AMD EPYC).", "Our DFT code, r²SCAN single point with band energies (42 atoms, 4×4×4 k-mesh, bands at 4 k-points): 15 s on 16 vCPUs (AMD EPYC).", "Our DFT code, r²SCAN DFPT Γ-point phonons, permittivity and Born charges with their ground state (42 atoms, 3×3×3 k-mesh, further k-points of its own for the field's response): 3.4 min on 16 vCPUs (AMD EPYC).", "pydefect, finite-size charge corrections, 16 runs: 2 to 3 s each on 4 vCPUs (AMD EPYC), summing to 41 s.", "Its runs, timed or not, include those on the perfect crystal, and any on an element, but not those behind its hull of competing phases."]}}